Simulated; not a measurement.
{"formula": "Cs3Pb2PaTe6", "space_group": "C2/m", "property": "spin–orbit splittings at the band edges", "method": {"name": "r²SCAN with spin–orbit coupling", "program": "dft", "known_error": "In our tests on 11 semiconductors with no atom heavier than tellurium, r²SCAN's split-off energies were typically 5% under the measured ones (in Carrier and Wei, arXiv:cond-mat/0403409), while its gaps are usually too narrow, and its spin splittings have had only one test against measurement (Sakano et al., arXiv:1205.3005)."}, "notes": ["The bands, and so the gap, were made self-consistent with spin–orbit coupling, with no atom moved.", "The crystal has an inversion, which with time reversal keeps every level twofold, so no band's spins are split.", "Coordinates of k are in the reciprocal axes of the conventional cell.", "The remaining notes are on the crystal's structure and ground state.", "Few compounds of Pa have been made, so a missing competing phase is likelier than usual.", "Without spin–orbit coupling, the gap in r²SCAN+rVV10 of a compound of Pb, Bi or Po can be far wider than the real one, as it is in PbTe and Bi₂Te₃.", "With spin–orbit coupling a gap in r²SCAN+rVV10 is usually too narrow, so it needn't be nearer the real one than the gap without."], "values": {"r²SCAN_gap_without_the_coupling_eV": 1.3, "r²SCAN_gap_with_the_coupling_eV": 1.12, "valence_top_at": "near k = (0.06, 0, −0.35)", "conduction_bottom_at": "near k = (0.67, 0, −0.17)", "valence_spin_splitting_meV": 0, "valence_spin_splitting_coefficient_α_eV_Å": 0, "conduction_spin_splitting_meV": 0, "conduction_spin_splitting_coefficient_α_eV_Å": 0}, "structure": {"cell": {"a": 8.096, "b": 13.961, "c": 9.125, "beta": 106.93}, "sites": [["Cs", "2a", 0, 0, 0], ["Cs", "4g", 0, 0.3225, 0], ["Pb", "4h", 0, 0.1648, 0.5], ["Pa", "2d", 0, 0.5, 0.5], ["Te", "4i", 0.2567, 0, 0.6978], ["Te", "8j", 0.2188, 0.3444, 0.6919]], "relaxed_in": "r²SCAN+rVV10", "starting_structure": "a calculated one from the Alexandria database"}, "ground_state": {"method": "r²SCAN+rVV10", "program": "dft", "energy_above_hull_meV_per_atom": 0, "magnetic_order": "none"}, "notes_on_the_results": {"notes": ["Without the coupling, the conduction edge at the zone-boundary point k = (0, 1, 0.5) has three levels within 181 meV. With it, the second pair of levels there lies 257 meV higher than the first, and the third 322 meV higher. The closest fit to one threefold level has a split-off energy of 258 meV. That doesn't count as a value, since they may be unrelated f levels of Pa.", "Without the coupling, the valence edge isn't a threefold level that lies clear of the other bands, so it gets no split-off energy."]}, "run_times": {"this_property": ["r²SCAN single point (12 atoms, 3×3×3 k-mesh): 10 s on 4 vCPUs (Intel Xeon).", "r²SCAN single point (12 atoms, 100 k-points): 9 s on 16 vCPUs (Intel Xeon).", "r²SCAN single point with band energies, 2 runs (12 atoms, 3×3×3 k-mesh): 15 s (bands at 76 k-points) and 24 s (bands at 64 k-points) on 16 vCPUs (Intel Xeon).", "r²SCAN single point with band energies, 2 runs (12 atoms, 3×3×3 k-mesh, bands at 20 k-points): 20 to 22 s each on 4 vCPUs (Intel Xeon).", "r²SCAN+SOC single point with band energies (12 atoms, 3×3×3 k-mesh, with a search for the band edges over many further k-points): 27 s on 16 vCPUs (Intel Xeon).", "Together these used 23 vCPU-minutes."]}}